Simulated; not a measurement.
{"formula": "Cs3AmSb2O6", "space_group": "P-3m1", "property": "refractive index and optical absorption", "method": {"name": "r²SCAN by independent particles, moved to HSE06's gap, without excitons, local fields, phonons or spin–orbit coupling", "program": "dft", "known_error": "In our test on PbTe, whose gap spin–orbit coupling nearly closes, this method falsely made it a solar cell of 28% efficiency."}, "notes": ["Spin–orbit coupling, which is left out, splits a partly filled f shell, and may change the gap and this spectrum markedly.", "The onsets share the error of HSE06's gap. We have no test on such magnets, and in our tests on four magnetic dioxides of actinides HSE06 missed the measured gap by 0.3 eV on average.", "The remaining notes are on the crystal's structure and ground state.", "Nearly all the compounds of Am from which the hull is built are copies of like elements' compounds, so a missing competing phase is likelier than usual.", "A partly filled 5f shell has several states in r²SCAN, and a calculation can end in one that is up to 0.1 eV per atom above the lowest, with another gap and another ranking of the magnetic orders. In our tests against measurement, r²SCAN bound trivalent americium too weakly, by about 0.8 eV for each Am atom, and tetravalent by 0.4. So it can make americium divalent where it really isn't.", "The ground state's moments on americium are the spins alone, without the orbital moments that spin–orbit coupling brings. In trivalent americium, the usual kind, the orbital moment cancels the spin, so americium may really have no moment.", "r²SCAN puts the filled 5f levels of americium too high and the empty ones too low, so the real gap may be much wider than r²SCAN's, as it was by 1.5 to 2 eV in our tests of three dioxides.", "The ground state's two gaps alone don't show whether spin–orbit coupling has inverted the bands.", "With spin–orbit coupling a gap in r²SCAN is usually too narrow, unless the bands are inverted, so it needn't be nearer the real one than the gap without.", "r²SCAN can choose the wrong magnetic order, or give one to a crystal that really has none."], "caution": "Some of these results are doubtful; see the notes after them.", "values": {"refractive_index_at_long_wavelengths": 1.84, "electronic_permittivity": 3.39, "refractive_index_at_589_nm": 1.89, "refractive_index_at_589_nm_by_polarisation": {"across c": 1.92, "along c": 1.82}, "birefringence_at_long_wavelengths": 0.077, "birefringence_at_589_nm": 0.097, "abbe_number": 19, "onset_of_direct_absorption_at_1_per_μm_eV": 3.08, "onset_above_band_gap_eV": 0.16, "onset_of_direct_absorption_at_10_per_μm_eV": 3.11, "direct_absorption_at_589_nm_per_μm": 0, "efficiency_of_an_ideal_solar_cell_0.5_μm_thick_by_direct_absorption_percent": 1.6}, "structure": {"cell": {"a": 6.358, "c": 7.9}, "sites": [["Cs", "1a", 0, 0, 0], ["Cs", "2d", "1/3", "2/3", 0.3286], ["Am", "1b", 0, 0, 0.5], ["Sb", "2d", "1/3", "2/3", 0.7849], ["O", "6i", 0.1765, 0.8235, 0.6717]], "relaxed_in": "r²SCAN", "starting_structure": "a guess, made by putting other elements into another crystal's structure, with its cell estimated from like compounds, by learned potentials and a fit to DFT's volumes"}, "ground_state": {"method": "r²SCAN", "program": "dft", "energy_above_hull_meV_per_atom": 0, "magnetic_order": "ferromagnetic", "kind_of_order_is_decided_in_this_method": false}, "notes_on_the_results": {"notes": ["Spin–orbit coupling takes much of r²SCAN's gap, so this spectrum, which lacks it, may be far from the real one.", "Every transition is moved up by 2.37 eV, which makes the least direct gap 3.08 eV, as in HSE06. The band gap in HSE06 is 2.92 eV, and without phonons nothing is absorbed between the two.", "The transition across r²SCAN's least direct gap, at H, is weak: its Kane energy 2|p|²/m is 0.06 eV, as a mean over polarisations (0.08 across c and 0.00 along c). That is summed over the 2 transitions within about 0.03 eV of the lowest. No transition at that point up to 3.0 eV higher has a mean Kane energy of 1 eV. But absorption is strong just above that gap, so the transition across the least direct gap doesn't describe the edge.", "The polarisations' onsets lie close together: their spread, from where one reaches 1 per μm to where all do, is 0.02 eV.", "Up to 10 eV, the mean ε₂, smoothed by 0.1 eV, has 6 peaks, of which the lowest in energy and the most prominent are 1.0 at 3.2 eV, 1.4 at 5.1 eV, 2.9 at 6.3 eV and 2.6 at 7.1 eV.", "Sunlight (AM1.5G) offers 2.3 mA/cm² above the band gap of 2.92 eV, of which a film 500 nm thick on a mirror, with no reflection at its front, absorbs 0.7 by direct transitions. With only the radiative loss of a perfect absorber with that gap, a film's efficiency would be 1.6%. That is as uncertain as the absorption near the edge.", "The shift exceeds the gap that it corrects, so the strength of the absorption near the edge is uncertain. Where that absorption is strong, the index is uncertain too, even at long wavelengths. In a magnet one shift for all transitions is crude, and those within an ion's own shell, which colour many such crystals, are missing. With Am, spin–orbit coupling could lower the edge by anything from almost nothing to about 1.2 eV, and no value from this spectrum is corrected for that. If p, d or f levels of Am and Sb form a band edge, spin–orbit coupling mixes them, which can brighten a weak or forbidden transition, though not one that parity forbids. r²SCAN misplaces the f levels of Am, so the transitions from or to them are unreliable.", "The remaining notes are on the crystal's structure and ground state.", "The magnetic order is undecided, since the lowest states are too close to rank with confidence.", "The gap depends on the order: in r²SCAN and on the same k-points, another state, with opposed spins and no net moment, has a gap that is 0.05 eV wider."]}, "run_times": {"this_property": ["HSE06 single point with band energies, 2 runs (12 atoms, 36 k-points, bands at 4 k-points, spin-polarised): 2.8 to 2.9 min each on 16 vCPUs (Intel Xeon).", "PBEsol+U single point, 2 runs (12 atoms, 18 k-points, spin-polarised): 7 to 10 s each on 4 vCPUs (Intel Xeon).", "PBEsol+U search for the lowest filling of the orbitals (12 atoms, 18 k-points, spin-polarised, light settings): 24 s on 4 vCPUs (Intel Xeon).", "r²SCAN single point with independent-particle optics, 2 runs (12 atoms, 144 k-points, spin-polarised): 83 s (1 k-point for the optics, 30 empty bands) and 28 min (64 empty bands, k·p interpolation between the k-points) on 4 vCPUs (Intel Xeon).", "Together these used 3.5 vCPU-hours."]}}